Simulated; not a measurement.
{"formula": "Y3Co4Ga2", "space_group": "C2/m", "property": "Bader charges", "method": {"name": "r²SCAN, with Bader's analysis of the density", "program": "our DFT code", "known_error": "In our tests on over 100 crystals, our DFT code's and VASP's mean charges of an element differed by 0.01 e in the median, and by about 0.3 e at most, in perchlorates, where our DFT code's match a calculation with all the electrons."}, "notes": ["Sites are numbered by element in the order of the structure's list, and are given only where an element's atoms differ by 0.05 e or more.", "A Bader charge is not an oxidation state: in a salt it's usually smaller, and in an alloy it also counts how the atoms share the space.", "Our own script averages the atoms' charges, and gives any maximum of the density on a bond between two like atoms of a non-metal or metalloid to those atoms.", "Electrons between the atoms, as in an electride, count as an atom's unless the density has a maximum there.", "The remaining notes are on the crystal's structure and ground state.", "r²SCAN puts the magnetic metals Cr, Fe and Co too low in energy beside many of their compounds, so one that has been made can seem unstable, most of all where that element is among its competing phases.", "r²SCAN can give a metal moments that are too large, or that the real one lacks, and can choose the wrong order."], "structure": {"cell": {"a": 10.064, "b": 4.17, "c": 8.02, "beta": 102.08}, "sites": [["Y", "2a", 0, 0, 0], ["Y", "4i", 0.3762, 0, 0.6189], ["Co", "4i", 0.082, 0, 0.6294], ["Co", "4i", 0.2449, 0, 0.9215], ["Ga", "4i", 0.3211, 0, 0.2297]], "relaxed_in": "r²SCAN", "starting_structure": "a calculated one from the Open Quantum Materials Database"}, "values": {"mean_charges_e": {"Y": 1.56, "Co": -0.85, "Ga": -0.64}, "charges_of_unlike_sites_e": {"Co1": -1.01, "Co2": -0.69}, "mean_basin_volumes_Å3": {"Y": 16.9, "Co": 18.4, "Ga": 20.1}}, "ground_state": {"method": "r²SCAN", "program": "our DFT code", "energy_above_hull_meV_per_atom": 94, "magnetic_order": "ferromagnetic"}, "run_times": {"this_property": ["Our DFT code, r²SCAN single point with Bader charges (9 atoms, 576 k-points, spin-polarised): 57 s on 16 vCPUs (AMD EPYC)."]}}